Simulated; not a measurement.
{"property": "hyperfine couplings of a paramagnetic defect, as ESR and ENDOR would see them", "host": "4H-SiC", "formula": "SiC", "defect": "Si on a site of C next to a vacancy of C", "symbol": "Si_C–v_C", "charge": 1, "spin_S": "1/2", "lies_on": "the quasi-cubic site of C and the quasi-cubic site of C", "method": "Every coupling is calculated by DFT, and not measured, in the plane-wave PAW program VASP 6.6.1 (a patched build), with the tensors as in Szász, Hornos, Marsman and Gali (Phys. Rev. B 88, 075202). Each is under its method's name: the screened hybrid HSE06; DD-PBE0, an unscreened hybrid with a share of 1/ε∞ = 0.151 of exact exchange (with ε∞ from r²SCAN in our DFT code); the meta-GGA r²SCAN; or the GGA PBEsol. With less exact exchange a trapped carrier tends to spread further. The cell has 160 sites, on r²SCAN's lattice from our DFT code, with the Γ point alone, a cutoff of 400 eV and the PAW files C and Si_GW. The starting structure and the spin came from an earlier search over sites, shapes and spins, in r²SCAN and HSE06 in our DFT code. HSE06 relaxed it at that spin, aiming at forces under 0.05 eV/Å. Each method was then made self-consistent at that one structure and spin, from HSE06's orbitals. To show the one k-point's error, which is probably smaller in the hybrids, PBEsol was also run on a 2×2×2 Monkhorst–Pack mesh. The contact term includes VASP's perturbative term for the core's polarisation at C, which VASP finds with a GGA's potential in every method. It leaves out the frozen core's polarisation at Si. The calculation is scalar-relativistic, with no spin–orbit coupling, and so has no g shift and no orbital term. It has no vibrations either. Nuclear spins, moments and abundances are from EasySpin's table, after Stone (IAEA INDC(NDS)-0658 and 0650).", "lab_check": "For nuclei other than transition-metal guests' own, the method passed its check against 73 measured couplings of 45 centres: HSE06's median error in a coupling's size was 7%, with 65 within 30%. DD-PBE0's was 7%, r²SCAN's 10% and PBEsol's 19%. HSE06's median error in 16 measured quadrupole couplings' sizes was 8%, and 58 of 71 centres had the point group of their source's model. Signs weren't checked, and many of the measured values were read from abstracts or from others' tables. Another 8 measured centres have no finished calculation.", "known_error": "In tests in HSE06 on a few centres, the largest coupling of the atom with the most spin changed by up to 7% in a cell twice as large (5 centres, in SiC, AlN, Si₃N₄ and HfO₂), by up to 3% with a higher cutoff and finer grids (9 centres), and by under 1% when relaxed further (10). In the first two of those tests, weaker couplings changed by up to 11% and 6%. All of those were at the Γ point. For five more centres in smaller cells of InGaZnO₄, In₂O₃ and ZnO, three of them at a mean-value point, the higher cutoff and finer grids changed none by over 4%. In narrower gaps the spin reaches further, and the errors are larger: for Se⁺ in Si, in PBEsol, 512 sites on a mesh changed the nearest Si's coupling by about 20%, and a weaker one by over a factor of two. Each PAW file was tested on a few small radicals or free ions, against all-electron X2C in PySCF in the same functional, with the coupling's operator by our own code. Each isotope below has VASP's error in a for the worst test with s-like spin, and for the worst with pure p or d spin, whose a comes from polarisation alone, where there was such a test. Those errors are percentages of the all-electron HSE06 value, and a positive one lies on the side away from zero. With p or d spin, much of r²SCAN's and PBEsol's difference from HSE06 in a is this error in the core's treatment, so b and the atoms' spins compare the functionals more fairly. The field gradients weren't tested in that way. Quadrupole couplings of B, Zn, Ga, Ge and In may be somewhat off. Searching 61 defects again, with three times the random moves, found a lower state at 7 of their 183 stable charges (4%).", "definitions": "Couplings are for H = S·A·I, with the state's whole spin S, and include the sign of the isotope's magnetic moment. The isotropic part a is the contact term. The axial part b is half of the dipolar principal value of largest size, so an axial tensor has a + 2b along its axis and a − b across it. At g = 2, 28.0 MHz splits a line by 1 mT. Vzz is the electric field gradient's principal value of largest size, and η is |Vxx − Vyy|/|Vzz|. In the methods other than HSE06, b and Vzz are from the principal values whose axes lie nearest to HSE06's. An atom's spin is the net spin, in electrons, of all the space that is nearer to it than to any other atom, so a vacancy's is shared among its neighbours. The parts by angular momentum are those within its PAW sphere, which misses much of a diffuse orbital and can take in some of a neighbour's. Places are in Å from the defect's middle. They and the axes are in the Cartesian frame of the primitive cell below. A small v is a vacancy.", "structure_in_HSE06": {"in_words": "One Si lies on a 4-fold site of C, with 4 Si at 2.16 to 2.21 Å. A 4-fold site of C is empty, 2.86 Å from the Si. Of the host's other atoms, these have drawn together: Si–Si from 3.08 to 2.56 Å. A host's atom between the sites, with an empty site beside it, has sometimes just swung aside, with its bonds whole.", "atoms_as_element_x_y_z_spin": ["Si 0.70 1.25 0.00 0.02", "Si -1.09 0.22 0.76 0.11", "Si -2.31 -2.03 0.71 0.06", "Si 0.95 -2.18 0.60 0.17", "Si -0.63 -1.28 -2.03 0.22", "Si 2.57 0.42 0.71 0.00", "Si 0.84 1.42 -2.16 0.00", "Si 0.79 3.34 0.71 0.00"]}, "spin_on_all_atoms_by_element": {"HSE06": {"C": 0.34, "Si": 0.66}, "DD-PBE0": {"C": 0.35, "Si": 0.65}, "r²SCAN": {"C": 0.35, "Si": 0.65}, "PBEsol": {"C": 0.37, "Si": 0.63}, "PBEsol on the mesh": {"C": 0.35, "Si": 0.65}}, "isotopes": {"²⁹Si": {"I": "1/2", "γ/2π_MHz/T": -8.465, "natural_abundance_percent": 4.6832, "tests_on_radicals": {"with s-like spin": {"all_electron_a_in_HSE06_MHz": -416, "VASP's_error_percent": {"HSE06": 1, "r²SCAN": -5, "PBEsol": 2}}, "with pure p spin": {"all_electron_a_in_HSE06_MHz": -145, "VASP's_error_percent": {"HSE06": 3, "r²SCAN": -15, "PBEsol": 8}}, "VASP's_error_in_b_in_HSE06_percent": -1}}, "¹³C": {"I": "1/2", "γ/2π_MHz/T": 10.708, "natural_abundance_percent": 1.07, "tests_on_radicals": {"with s-like spin": {"all_electron_a_in_HSE06_MHz": 288, "VASP's_error_percent": {"HSE06": 1, "r²SCAN": 9, "PBEsol": 5}}, "with pure p spin": {"all_electron_a_in_HSE06_MHz": 83.2, "VASP's_error_percent": {"HSE06": 5, "r²SCAN": 40, "PBEsol": 19}}, "VASP's_error_in_b_in_HSE06_percent": 3}}}, "about_the_shells": "No symmetry was imposed on the runs. The approximate point group has those of the crystal's operations that keep the nearby atoms within 0.07 Å (0.2 Å in a flexible network, if its bonds match), and the main spins and their couplings within 15%, in HSE06 or on a mesh if one was run. Spins and tensors are averaged over it, since the supercell and its k-point often have less symmetry than the defect. Where they split like nuclei by more than that, the group found is too low. A shell is the nuclei of one element that lie about as far from the defect's middle and whose principal values match within about 5% of the largest, by symmetry or by chance. Its values are their mean, and its place, neighbours and axis are those of one of them. Only the defect's own atoms, those with the most spin and the most strongly coupled are given, and none that lies nearly as close to the defect's image in the next cell. The values are for one frozen structure, whose spin can be gathered on fewer atoms than ESR finds. A real centre that hops or tunnels between like distortions shows their average, and one on another of the host's sites may differ.", "approximate_point_group": "C1", "shells": [{"nucleus": "²⁹Si", "count": 1, "role": "the defect's own", "place_Å": "0.70 1.25 0.00", "from_the_nearest_atom_with_the_most_spin_Å": 3.5, "neighbours": "4 Si at 2.16 to 2.21 Å", "spin_on_each_atom": {"HSE06": 0.02, "DD-PBE0": 0.022, "r²SCAN": 0.022, "PBEsol": 0.028, "PBEsol on the mesh": 0.026}, "spin_in_its_sphere_in_HSE06": {"s": 0.001, "p": 0.012}, "isotropic_a_MHz": {"HSE06": -3.48, "DD-PBE0": -3.75, "r²SCAN": -6.3, "PBEsol": -4.88, "PBEsol on the mesh": -3.31}, "axial_b_MHz": {"HSE06": -4.33, "DD-PBE0": -4.63, "r²SCAN": -4.59, "PBEsol": -5.42, "PBEsol on the mesh": -5.06}, "principal_values_in_HSE06_MHz": [-12.1, 1.01, 0.69], "axis_of_b_in_HSE06": "0.87 0.01 -0.49"}, {"nucleus": "²⁹Si", "count": 1, "place_Å": "-1.09 0.22 0.76", "from_the_nearest_atom_with_the_most_spin_Å": 3.2, "neighbours": "2 C at 1.89 Å and 2 Si at 2.20 to 2.56 Å", "spin_on_each_atom": {"HSE06": 0.108, "DD-PBE0": 0.107, "r²SCAN": 0.108, "PBEsol": 0.106, "PBEsol on the mesh": 0.113}, "spin_in_its_sphere_in_HSE06": {"s": 0.021, "p": 0.028, "d": 0.014}, "isotropic_a_MHz": {"HSE06": -189, "DD-PBE0": -187, "r²SCAN": -203, "PBEsol": -185, "PBEsol on the mesh": -209}, "axial_b_MHz": {"HSE06": -10.6, "DD-PBE0": -10.3, "r²SCAN": -10.8, "PBEsol": -9.24, "PBEsol on the mesh": -9.86}, "principal_values_in_HSE06_MHz": [-210, -181, -176], "axis_of_b_in_HSE06": "0.12 0.98 0.18"}, {"nucleus": "²⁹Si", "count": 1, "role": "the one with the most spin in HSE06", "place_Å": "-0.63 -1.28 -2.03", "neighbours": "3 C at 1.84 to 1.88 Å", "spin_on_each_atom": {"HSE06": 0.217, "DD-PBE0": 0.211, "r²SCAN": 0.223, "PBEsol": 0.19, "PBEsol on the mesh": 0.178}, "spin_in_its_sphere_in_HSE06": {"s": 0.015, "p": 0.07, "d": 0.006}, "isotropic_a_MHz": {"HSE06": -122, "DD-PBE0": -120, "r²SCAN": -154, "PBEsol": -118, "PBEsol on the mesh": -106}, "axial_b_MHz": {"HSE06": -24.3, "DD-PBE0": -23.8, "r²SCAN": -25.1, "PBEsol": -21.7, "PBEsol on the mesh": -19.9}, "principal_values_in_HSE06_MHz": [-171, -98.7, -96.7], "axis_of_b_in_HSE06": "0.08 -0.01 1.00"}, {"nucleus": "²⁹Si", "count": 1, "place_Å": "0.95 -2.18 0.60", "from_the_nearest_atom_with_the_most_spin_Å": 3.2, "neighbours": "3 C at 1.85 to 1.89 Å", "spin_on_each_atom": {"HSE06": 0.171, "DD-PBE0": 0.163, "r²SCAN": 0.162, "PBEsol": 0.142, "PBEsol on the mesh": 0.164}, "spin_in_its_sphere_in_HSE06": {"s": 0.01, "p": 0.053, "d": 0.006}, "isotropic_a_MHz": {"HSE06": -86.0, "DD-PBE0": -81.9, "r²SCAN": -101, "PBEsol": -77.3, "PBEsol on the mesh": -99.2}, "axial_b_MHz": {"HSE06": -18.5, "DD-PBE0": -17.7, "r²SCAN": -17.6, "PBEsol": -15.4, "PBEsol on the mesh": -18.1}, "principal_values_in_HSE06_MHz": [-123, -68.6, -66.3], "axis_of_b_in_HSE06": "0.77 -0.50 0.41"}, {"nucleus": "²⁹Si", "count": 1, "place_Å": "-2.31 -2.03 0.71", "from_the_nearest_atom_with_the_most_spin_Å": 3.3, "neighbours": "3 C at 1.87 to 1.92 Å and 1 Si at 2.56 Å", "spin_on_each_atom": {"HSE06": 0.06, "DD-PBE0": 0.06, "r²SCAN": 0.057, "PBEsol": 0.062, "PBEsol on the mesh": 0.058}, "spin_in_its_sphere_in_HSE06": {"s": 0.004, "p": 0.015, "d": 0.01}, "isotropic_a_MHz": {"PBEsol": -42.3, "PBEsol on the mesh": -29.1}, "axial_b_MHz": {"HSE06": -6.93, "DD-PBE0": -6.77, "r²SCAN": -6.9, "PBEsol": -6.24, "PBEsol on the mesh": -5.78}, "principal_values_in_HSE06_MHz": [-49.2, -28.8, -28.1], "axis_of_b_in_HSE06": "0.64 0.76 -0.10"}, {"nucleus": "¹³C", "count": 1, "place_Å": "-0.76 0.50 2.60", "from_the_nearest_atom_with_the_most_spin_Å": 4.96, "neighbours": "4 Si at 1.86 to 1.91 Å", "spin_on_each_atom": {"HSE06": 0.042, "DD-PBE0": 0.043, "r²SCAN": 0.044, "PBEsol": 0.043, "PBEsol on the mesh": 0.043}, "spin_in_its_sphere_in_HSE06": {"s": 0.004, "p": 0.023}, "isotropic_a_MHz": {"HSE06": 27.6, "DD-PBE0": 27.0, "r²SCAN": 31.2, "PBEsol": 26.1, "PBEsol on the mesh": 25.7}, "core's_part_of_a_in_HSE06_MHz": -4.3, "axial_b_MHz": {"HSE06": 4.32, "DD-PBE0": 4.34, "r²SCAN": 4.52, "PBEsol": 4.25, "PBEsol on the mesh": 4.37}, "principal_values_in_HSE06_MHz": [36.3, 23.4, 23.2], "axis_of_b_in_HSE06": "-0.09 0.32 0.94"}, {"nucleus": "¹³C", "count": 1, "place_Å": "-2.35 1.41 0.00", "from_the_nearest_atom_with_the_most_spin_Å": 3.78, "neighbours": "4 Si at 1.86 to 1.90 Å", "spin_on_each_atom": {"HSE06": 0.046, "DD-PBE0": 0.046, "r²SCAN": 0.048, "PBEsol": 0.046, "PBEsol on the mesh": 0.045}, "spin_in_its_sphere_in_HSE06": {"s": 0.004, "p": 0.028}, "isotropic_a_MHz": {"PBEsol": 17.7, "PBEsol on the mesh": 28.9}, "core's_part_of_a_in_HSE06_MHz": -5.49, "axial_b_MHz": {"HSE06": 5.11, "DD-PBE0": 5.14, "r²SCAN": 5.26, "PBEsol": 5.01, "PBEsol on the mesh": 4.43}, "principal_values_in_HSE06_MHz": [30.6, 15.3, 15.2], "axis_of_b_in_HSE06": "-0.69 0.72 -0.05"}, {"nucleus": "¹³C", "count": 1, "place_Å": "-0.69 -3.05 -2.53", "from_the_nearest_atom_with_the_most_spin_Å": 1.84, "neighbours": "4 Si at 1.84 to 1.91 Å", "spin_on_each_atom": {"HSE06": 0.035, "DD-PBE0": 0.035, "r²SCAN": 0.035, "PBEsol": 0.034, "PBEsol on the mesh": 0.033}, "spin_in_its_sphere_in_HSE06": {"s": 0.003, "p": 0.016}, "isotropic_a_MHz": {"HSE06": 15.6, "DD-PBE0": 14.7, "r²SCAN": 19.3, "PBEsol": 12.6, "PBEsol on the mesh": 12.2}, "core's_part_of_a_in_HSE06_MHz": -3.17, "axial_b_MHz": {"HSE06": 3.5, "DD-PBE0": 3.46, "r²SCAN": 3.59, "PBEsol": 3.23, "PBEsol on the mesh": 3.23}, "principal_values_in_HSE06_MHz": [22.6, 12.1, 12.0], "axis_of_b_in_HSE06": "0.05 0.70 0.71"}], "agreement_between_methods": {"about": "Each is against HSE06. The overlap is 1 − Σ|s − s′|/Σ(|s| + |s′|) over all atoms, and is 1 where their spins are the same. The counts and the mean are over the shells above that have a principal value of 5 MHz or more in HSE06, and the mean is of the changes' sizes, in the principal value whose axis lies nearest to that of HSE06's largest.", "DD-PBE0": {"overlap_of_the_atoms'_spins": 0.98, "shells_with_the_same_sign_of_a": "8 of 8", "same_strongest_shell": true, "mean_change_in_the_largest_principal_value_percent": 3}, "r²SCAN": {"overlap_of_the_atoms'_spins": 0.98, "shells_with_the_same_sign_of_a": "8 of 8", "same_strongest_shell": true, "mean_change_in_the_largest_principal_value_percent": 14}, "PBEsol": {"overlap_of_the_atoms'_spins": 0.93, "shells_with_the_same_sign_of_a": "8 of 8", "same_strongest_shell": true, "mean_change_in_the_largest_principal_value_percent": 11}}, "host_crystal": {"space_group": "P6_3mc", "primitive_cell_Å": ["3.0779 0.0000 0.0000", "-1.5390 2.6655 0.0000", "0.0000 0.0000 10.0772"], "supercell_matrix": [[0, 4, 0], [2, -1, -1], [-5, -2, 0]], "nearest_image_Å": 12.3}, "run_times": ["a rough start in PBEsol or PBEsol+U, an HSE06 relaxation, and the couplings in HSE06 and then in the three other methods, and in PBEsol on a mesh, in VASP (159 atoms): 3,856 s on 16 vCPUs (AMD EPYC)."]}